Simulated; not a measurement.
{"formula": "Pb5Zr3Ti2O15", "space_group": "Cmm2", "property": "relaxed structure and formation energy", "method": {"name": "r²SCAN", "program": "dft", "known_error": "On oxides and halides in our tests, it missed measured formation enthalpies by 0.07 eV per atom and volumes by 1% on average. Its competing phases and elements may have used any of our builds. Put on one zero, their energies agreed within 0.13 meV per atom in nine of ten, but about one magnetic run in fifty ended in another state."}, "notes": ["A learned potential took the relaxation's first steps, and DFT finished it. No distortion of lower symmetry was looked for, except any that an order of spins or orbitals brings, so the crystal may be unstable against one.", "The values with spin–orbit coupling rest on a further run, with no atom moved. All the others leave it out. In our tests on four compounds of Pb, formation energies lay 0.12 eV per atom below measured enthalpies on average without the coupling, and 0.03 below with it.", "The hull is built from a list of measured and predicted phases of these elements, in the same method. Most of those were relaxed by a learned potential and then loosely by DFT, which in a few left the potential's cell as it was.", "In our tests the cohesive energies of 22 transition metals missed by 0.4 eV per atom on average, and a compound carries its elements' errors in proportion.", "Without spin–orbit coupling, which lowers free atoms of Tl, Pb, Bi and Po, the cohesive energy is too high.", "A label such as Pb1 counts that element's sites, in the structure's order.", "The formation energy is relative to fcc Pb, ω-Zr (lower in r²SCAN than its usual form), ω-Ti (lower in r²SCAN than its usual form) and O₂ molecules.", "The gap in r²SCAN is typically 20 to 30% too narrow, by our tests."], "values": {"formation_energy_eV_per_atom": -2.633, "energy_above_hull_meV_per_atom": 31, "cohesive_energy_eV_per_atom": 5.96, "band_gap_eV": 2.6, "gap_is_direct": false, "least_direct_gap_eV": 3.1, "density_g_per_cm3": 7.83, "volume_Å3_per_atom": 13.95, "magnetic_order": "none", "formation_energy_with_spin_orbit_eV_per_atom": -2.569, "band_gap_with_spin_orbit_eV": 2.53, "least_direct_gap_with_spin_orbit_eV": 3.02, "dimensions_of_bonding": 3, "is_polar": true, "nearest_neighbours_Å": {"Ti–O": 1.75, "Zr–O": 1.97, "Pb–O": 2.48}, "neighbours": {"Pb1 and Pb3": "8 O (4 at 2.49 to 2.56 and 4 at 2.88 to 3.01 Å) [4 more O at 3.42 to 3.46 Å]", "Pb2": "8 O at 2.48 to 2.91 Å [4 more O at 3.39 to 3.43 Å]", "Zr1 and Zr2": "6 O at 1.97 to 2.33 Å [ZrO₆ octahedron, uneven bonds, angles 80 to 100°]", "Ti": "5 O (1 at 1.75, 2 at 1.96 and 2 at 2.01 Å) [TiO₅ square pyramid; 1 more O at 2.55 Å]", "O1 and O3": "2 Zr (1 at 1.97 and 1 at 2.33 Å) (179 to 180° apart) and 4 Pb at 2.85 to 3.01 Å", "O2": "2 Ti at 2.01 Å (157° apart) and 2 Pb at 2.48 Å", "O4": "1 Ti at 1.75 Å and 4 Pb (1 at 2.73, 2 at 2.91 and 1 at 2.92 Å)", "O5": "1 Ti at 1.96 Å, 1 Zr at 2.11 Å (Ti–O–Zr 159°) and 2 Pb at 2.49 and 2.57 Å", "O6": "2 Zr at 2.08 and 2.09 Å (160° apart) and 2 Pb at 2.53 and 2.56 Å"}, "shortest_distances_of_other_pairs_Å": {"Pb–Ti": 3.31, "Pb–Zr": 3.4, "Pb–Pb": 3.9, "Ti–Ti": 3.93, "Zr–Ti": 4.0}, "lowest_mixture_of_other_formulas": [{"formula": "PbTiO3", "space_group": "P4mm", "share_of_atoms": 0.4, "formation_energy_eV_per_atom": -2.544, "structure_is_from": "the Materials Project"}, {"formula": "ZrO2", "space_group": "P2_1/c", "share_of_atoms": 0.36, "formation_energy_eV_per_atom": -3.742, "structure_is_from": "the Materials Project"}, {"formula": "PbO", "space_group": "P4/nmm", "share_of_atoms": 0.24, "formation_energy_eV_per_atom": -1.248, "structure_is_from": "the Materials Project"}], "energy_above_that_mixture_meV_per_atom": 31}, "structure": {"cell": {"a": 5.692, "b": 28.485, "c": 4.302}, "sites": [["Pb", "2a", 0, 0, 0], ["Pb", "4e", 0, 0.2032, 0.013], ["Pb", "4e", 0, 0.3966, 0.0047], ["Zr", "2b", 0, 0.5, 0.5669], ["Zr", "4e", 0, 0.1037, 0.5698], ["Ti", "4e", 0, 0.2977, 0.5634], ["O", "2b", 0, 0.5, 0.1097], ["O", "4c", 0.25, 0.25, 0.6584], ["O", "4e", 0, 0.1043, 0.1116], ["O", "4e", 0, 0.2967, 0.157], ["O", "8f", 0.2369, 0.3457, 0.6531], ["O", "8f", 0.2477, 0.0516, 0.6506]], "relaxed_in": "r²SCAN", "before_relaxation": {"source": "a calculated one from the Materials Project", "space_group": "Cm", "cell": {"a": 29.258, "b": 5.801, "c": 4.266, "beta": 91.3}, "sites": [["Pb", "2a", 0, 0, 0], ["Pb", "2a", 0.1889, 0, 0.9866], ["Pb", "2a", 0.3958, 0, 0.9882], ["Pb", "2a", 0.5922, 0, 0.9964], ["Pb", "2a", 0.7918, 0, 0.9863], ["Zr", "2a", 0.3018, 0, 0.4352], ["Zr", "2a", 0.6981, 0, 0.4325], ["Zr", "2a", 0.9051, 0, 0.4355], ["Ti", "2a", 0.0987, 0, 0.4515], ["Ti", "2a", 0.5024, 0, 0.4547], ["O", "2a", 0.1042, 0, 0.8712], ["O", "2a", 0.3095, 0, 0.9115], ["O", "2a", 0.5092, 0, 0.8761], ["O", "2a", 0.706, 0, 0.9081], ["O", "2a", 0.9127, 0, 0.9129], ["O", "4b", 0.0562, 0.2517, 0.3739], ["O", "4b", 0.1515, 0.2321, 0.3734], ["O", "4b", 0.2546, 0.2613, 0.3806], ["O", "4b", 0.358, 0.2415, 0.3839], ["O", "4b", 0.4608, 0.2446, 0.3839]]}}, "notes_on_the_results": {"notes": ["The crystal's relaxation began in space group Cm with 25 atoms in the primitive cell, and ended within 0.03 Å of the higher symmetry of space group Cmm2.", "Through its 8 O, Pb1 shares faces with 4 Pb and 4 Zr, and corners with 4 Pb and 4 Zr. Through its 8 O, Pb2 shares faces with 4 Pb and 1 Zr, edges with 3 Ti, and corners with 4 Pb, 1 Zr and 3 Ti. Through its 8 O, Pb3 shares faces with 4 Pb and 3 Zr, an edge with 1 Ti, and corners with 4 Pb, 3 Zr and 1 Ti. Through its 6 O, Zr1 shares faces with 4 Pb, and corners with 4 Pb and 6 Zr (Zr–O–Zr 160 to 180°). Through its 6 O, Zr2 shares faces with 4 Pb, and corners with 4 Pb, 4 Zr (Zr–O–Zr 160 to 179°) and 2 Ti. Through its 5 O, Ti shares edges with 4 Pb, and corners with 4 Pb, 2 Zr and 2 Ti (Ti–O–Ti 157°).", "Another structure of this formula, one from the Materials Project in space group Cm, is level with the crystal, and has nearly the same volume.", "No moments survive from a start with parallel spins.", "The band gap is indirect, from the zone-boundary point k = (0.5, 0.5, 0) to the zone-boundary point k = (0, 0, 0.5). The least direct gap lies at the zone-boundary point k = (0, 1, 0.5). Here k is in the reciprocal axes of the conventional cell."]}, "run_times": {"relaxation_and_ground_state": ["The learned potential PET-MAD, first guess at the structure, which DFT may not use (25 atoms): 24 s on 4 vCPUs (AMD EPYC).", "r²SCAN single point (25 atoms, 30 k-points, spin-polarised): 19 s on 16 vCPUs (AMD EPYC).", "r²SCAN single point (25 atoms, 25 k-points): 24 s on 4 vCPUs (AMD EPYC).", "r²SCAN relaxation, 3 runs (25 atoms): from 20 s (30 k-points, 5 steps) to 40 s (30 k-points, 13 steps) on 16 vCPUs (AMD EPYC), summing to 84 s.", "r²SCAN single point with band energies, 2 runs (25 atoms, 30 k-points, bands at 57 k-points): 24 to 27 s each on 16 vCPUs (AMD EPYC).", "r²SCAN+SOC single point with band energies (25 atoms, 25 k-points, bands at 11 k-points): 30 s on 16 vCPUs (AMD EPYC).", "Together these used 52 vCPU-minutes."]}}